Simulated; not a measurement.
{"material": "amorphous Si₅₉La₂₇Al₁₄ oxynitride with 18% N", "family": "silicate glasses and oxynitrides", "design": {"base": "Si", "second": "Al", "second_percent": 14, "third": "La", "third_percent": 27, "fourth": null, "fourth_percent": 0, "nitrogen": 18}, "nominal_atomic_percent": {"Al": 5.29, "La": 10.2, "N": 11.2, "O": 51.02, "Si": 22.29}, "method": "One cell of this glass, which learned potentials quenched from the melt and DFT then relaxed. One cell's values scatter about the glass's. Springs kept the hot anions from pairing. So fast a quench leaves more disorder than a real glass has, and the composition may really crystallise or unmix. VASP then calculated the cells in r²SCAN+rVV10 at one k-point, without spin. A cell counts as relaxed if no force is over 0.15 eV/Å. A learned potential proposes how the ions follow a strain or a field, and directions in which it slides are pinned. That can leave one cell's modulus a fifth too high. The moduli are Voigt's averages, an upper bound. Neighbours are counted within 1.32 times the cation's usual distance to its three nearest anions, and their means are over the cations. The mean bond length averages each kind of bond's median. The formation energy is from the elements' crystals and molecules, whose runs had their own cutoff and k-meshes, with no correction. ε∞ and the Born charges are plain r²SCAN's. The spectrum is VASP's r²SCAN+U, with a U of 3 eV on La's 4f shell, in Dudarev's form. It is of independent electrons on a 2×2×2 mesh, with the empty bands raised by HSE06's shift from r²SCAN+U's levels. Tauc's line is fitted where α is 30,000 to 200,000 per cm, and no gap is given where it ends well below the cells' lowest transitions. The index is at 633 nm, from ε∞ in a finite field, with that spectrum's dispersion.", "check_against_measurements": {"summary": "Against measurements on dense films and bulk glasses of oxides and oxynitrides, this method's mean error, and its root-mean-square error in a change, were: density 1% low and 5% (45 cases); Young's modulus 18% low and 21% (29 cases); index 1% high and 3% (34 cases); dielectric constant κ 3% low and 37% (76 cases); Tauc gap 13% low and 23% (31 cases, and 1 with no value). Over amorphous materials of all sorts, they were 1% high and 2% for 50 bond lengths, and 1% high and 13% for 53 coordination numbers. No formation energy or thermal conductivity was compared. Those cases had no U on La, so the Tauc gap and the index with it haven't been compared with measurements.", "properties": {"density": {"bar": "met", "least_change_taken_as_resolved": "12%"}, "Young's modulus": {"bar": "missed, with an error in a change of 21% (23% among films), against a bar of 11% and 64% for predicting no change", "least_change_taken_as_resolved": "26%"}, "refractive index": {"bar": "missed, with an error in a change of 4.1% among films, against a bar of 3.5% and 19% for predicting no change", "least_change_taken_as_resolved": "7%"}, "dielectric constant κ": {"bar": "missed, with an error in a change of 37% (45% among films), against a bar of 15% and 90% for predicting no change", "least_change_taken_as_resolved": "45%"}, "Tauc gap": {"bar": "missed, with an error in a change of 23%, against a bar of 9% and 39% for predicting no change", "least_change_taken_as_resolved": "26%"}, "mean bond length": {"bar": "missed, with an error in a change of 2.7% among films, against a bar of 2% and 22% for predicting no change", "least_change_taken_as_resolved": "4%"}, "mean coordination number": {"bar": "missed, with an error in a change of 13% (15% among films), against a bar of 10% and 69% for predicting no change", "least_change_taken_as_resolved": "17%"}}}, "atoms_in_the_cell": {"Al": 5, "La": 10, "N": 11, "O": 50, "Si": 22}, "density_g_per_cm3": 3.864, "youngs_modulus_gpa": 105.856, "mean_coordination": 4.865, "mean_bond_length_angstrom": 2.022, "formation_energy_ev_per_atom": -2.887, "static_dielectric_constant": 9.966, "refractive_index": 1.782, "tauc_gap_ev": 5.013, "bulk_modulus_gpa": 81.603, "shear_modulus_gpa": 41.228, "electronic_dielectric_constant": 3.107, "hse06_gap_between_levels_at_gamma_ev": 4.392, "failures": [], "structure_from_the_learned_potential": {"cubic_cell_side_angstrom": 11.0, "positions_angstrom": {"Al": [[9.008, 4.54, 1.284], [9.457, 5.992, 3.719], [8.258, 8.616, 8.612], [10.744, 6.861, 8.73], [6.098, 10.161, 9.369]], "La": [[6.182, 5.765, 4.706], [7.512, 0.47, 6.871], [4.506, 9.511, 3.528], [0.478, 7.467, 0.843], [2.315, 8.997, 6.4], [10.149, 9.458, 3.645], [6.116, 5.405, 8.834], [9.571, 3.446, 8.211], [9.113, 2.267, 3.408], [4.077, 4.178, 2.119]], "N": [[7.671, 10.074, 10.467], [4.17, 1.353, 1.774], [9.718, 7.813, 10.111], [10.566, 5.583, 7.123], [1.643, 6.656, 5.453], [10.795, 4.899, 4.304], [3.948, 7.968, 8.035], [6.627, 9.309, 7.785], [3.365, 0.564, 7.375], [7.366, 7.854, 1.013], [10.911, 4.497, 1.433]], "O": [[4.646, 7.778, 1.449], [5.67, 0.801, 8.742], [9.252, 7.643, 7.501], [1.814, 5.917, 2.649], [3.936, 5.894, 4.005], [3.099, 2.26, 5.19], [7.358, 3.529, 9.5], [5.951, 5.566, 2.058], [6.629, 1.537, 2.994], [7.996, 5.131, 7.305], [8.556, 10.024, 2.179], [9.174, 0.322, 4.954], [3.222, 9.882, 1.057], [3.46, 0.691, 10.137], [2.592, 8.268, 3.654], [3.144, 5.503, 8.92], [8.634, 6.57, 5.159], [8.459, 4.777, 2.932], [2.199, 3.941, 10.93], [7.432, 2.457, 5.283], [6.088, 10.366, 1.635], [9.133, 10.225, 8.39], [0.404, 5.684, 10.031], [1.406, 3.919, 6.104], [10.378, 10.991, 10.763], [5.321, 3.54, 4.062], [5.962, 6.751, 6.817], [4.992, 9.241, 10.262], [1.751, 3.428, 3.379], [8.532, 1.426, 9.621], [2.844, 7.648, 10.569], [10.819, 3.136, 10.006], [5.309, 1.012, 5.295], [1.341, 7.598, 8.445], [6.262, 7.752, 3.442], [3.028, 10.724, 4.838], [0.468, 9.608, 1.688], [4.689, 4.522, 10.765], [3.824, 2.922, 8.86], [7.29, 7.238, 9.421], [0.377, 1.788, 4.952], [1.587, 0.922, 0.902], [10.072, 7.283, 2.725], [4.795, 8.888, 5.743], [8.51, 2.901, 0.919], [9.873, 1.471, 7.079], [6.418, 1.648, 0.307], [10.474, 0.867, 2.383], [8.426, 5.553, 0.049], [0.302, 10.268, 5.904]], "Si": [[3.138, 0.526, 0.716], [0.65, 5.362, 5.805], [0.206, 0.126, 1.161], [10.54, 0.663, 5.855], [6.08, 2.202, 4.437], [0.57, 4.261, 10.823], [2.533, 6.702, 4.03], [7.653, 2.422, 10.619], [8.293, 7.125, 10.733], [2.849, 7.156, 8.936], [9.027, 6.237, 6.709], [9.053, 10.88, 9.877], [3.952, 8.654, 0.264], [3.661, 0.858, 5.784], [1.642, 2.829, 4.934], [4.048, 1.251, 8.726], [7.487, 9.579, 1.096], [3.421, 4.166, 9.847], [0.745, 4.669, 2.917], [5.362, 8.259, 7.138], [6.116, 7.15, 1.937], [5.787, 1.001, 1.645]]}}, "structure_relaxed_by_dft": {"cubic_cell_side_angstrom": 10.999, "positions_angstrom": {"Al": [[8.991, 4.539, 1.292], [9.451, 5.995, 3.725], [8.24, 8.613, 8.61], [10.728, 6.862, 8.727], [6.099, 10.168, 9.371]], "La": [[6.172, 5.781, 4.712], [7.498, 0.467, 6.875], [4.482, 9.517, 3.514], [0.474, 7.46, 0.835], [2.315, 8.991, 6.4], [10.185, 9.458, 3.625], [6.128, 5.388, 8.833], [9.612, 3.443, 8.206], [9.119, 2.271, 3.413], [4.087, 4.196, 2.128]], "N": [[7.675, 10.077, 10.462], [4.174, 1.363, 1.787], [9.712, 7.802, 10.108], [10.561, 5.582, 7.12], [1.635, 6.656, 5.449], [10.787, 4.889, 4.304], [3.941, 7.98, 8.04], [6.619, 9.307, 7.785], [3.381, 0.565, 7.376], [7.365, 7.861, 1.017], [10.9, 4.499, 1.435]], "O": [[4.646, 7.779, 1.451], [5.686, 0.816, 8.743], [9.232, 7.621, 7.519], [1.81, 5.916, 2.646], [3.934, 5.91, 3.999], [3.103, 2.26, 5.187], [7.372, 3.537, 9.496], [5.962, 5.578, 2.072], [6.632, 1.554, 2.986], [7.988, 5.102, 7.286], [8.563, 10.031, 2.183], [9.171, 0.304, 4.954], [3.225, 9.892, 1.057], [3.479, 0.695, 10.142], [2.571, 8.273, 3.64], [3.145, 5.509, 8.939], [8.63, 6.578, 5.16], [8.456, 4.776, 2.943], [2.201, 3.95, 10.946], [7.439, 2.446, 5.29], [6.088, 10.371, 1.642], [9.126, 10.213, 8.377], [0.389, 5.666, 10.021], [1.401, 3.912, 6.102], [10.383, 10.998, 10.74], [5.325, 3.551, 4.082], [5.972, 6.75, 6.831], [5.002, 9.243, 10.266], [1.748, 3.427, 3.374], [8.531, 1.427, 9.6], [2.846, 7.648, 10.577], [10.821, 3.111, 10.026], [5.31, 1.0, 5.278], [1.335, 7.589, 8.453], [6.255, 7.775, 3.456], [3.016, 10.72, 4.842], [0.472, 9.61, 1.65], [4.698, 4.527, 10.777], [3.835, 2.931, 8.865], [7.277, 7.239, 9.429], [0.38, 1.772, 4.949], [1.592, 0.934, 0.884], [10.083, 7.281, 2.733], [4.792, 8.876, 5.736], [8.51, 2.895, 0.921], [9.88, 1.463, 7.084], [6.422, 1.643, 0.297], [10.475, 0.877, 2.365], [8.416, 5.555, 0.059], [0.299, 10.248, 5.902]], "Si": [[3.148, 0.542, 0.721], [0.646, 5.359, 5.802], [0.21, 0.141, 1.139], [10.536, 0.65, 5.856], [6.086, 2.202, 4.435], [0.564, 4.251, 10.835], [2.522, 6.707, 4.023], [7.661, 2.418, 10.611], [8.289, 7.129, 10.739], [2.849, 7.16, 8.938], [9.017, 6.223, 6.708], [9.052, 10.877, 9.86], [3.957, 8.662, 0.268], [3.662, 0.857, 5.784], [1.644, 2.822, 4.929], [4.059, 1.255, 8.726], [7.49, 9.586, 1.097], [3.425, 4.168, 9.859], [0.737, 4.668, 2.914], [5.357, 8.26, 7.141], [6.123, 7.166, 1.948], [5.789, 1.008, 1.642]]}}, "run_times": ["melt and quench on the learned potential PET-MAD-S 1.6 (with VASP's single points, to correct its pressure), 6 runs (98 to 103 atoms): 5,913 to 7,333 s each on 4 vCPUs (AMD EPYC).", "r²SCAN+rVV10 relaxation in VASP, 6 runs (98 to 103 atoms): 288 to 1,149 s each on 16 vCPUs (AMD EPYC).", "r²SCAN response to a field in VASP, 4 runs (98 atoms): 1,122 to 1,870 s each on 16 vCPUs (AMD EPYC, Intel Xeon).", "r²SCAN+rVV10 force constants in VASP, 4 runs (98 atoms): 475 to 1,328 s each on 16 vCPUs (AMD EPYC).", "r²SCAN+rVV10 elastic constants in VASP, 6 runs (98 to 103 atoms): 839 to 1,720 s each on 16 vCPUs (AMD EPYC, Intel Xeon).", "HSE06 levels in VASP, 4 runs (98 atoms): 164 to 335 s each on 16 vCPUs (AMD EPYC).", "r²SCAN+U levels in VASP, 4 runs (98 atoms): 133 to 158 s each on 4 vCPUs (AMD EPYC, Intel Xeon).", "r²SCAN+U optical spectrum in VASP, 4 runs (98 atoms): 583 to 750 s each on 16 vCPUs (AMD EPYC, Intel Xeon)."]}